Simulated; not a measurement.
{"formula": "C6H10N20O6", "space_group": "P-1", "property": "spin–orbit splittings at the band edges", "method": {"name": "r²SCAN with spin–orbit coupling", "program": "dft", "known_error": "In our tests on 11 semiconductors with no atom heavier than tellurium, r²SCAN's split-off energies were typically 5% under the measured ones (in Carrier and Wei, arXiv:cond-mat/0403409), while its gaps are usually too narrow, and its spin splittings have had only one test against measurement (Sakano et al., arXiv:1205.3005)."}, "notes": ["The bands, and so the gap, were made self-consistent with spin–orbit coupling, with no atom moved.", "The crystal has an inversion, which with time reversal keeps every level twofold, so no band's spins are split.", "Coordinates of k are in the reciprocal axes of the conventional cell."], "caution": "The crystal's structure or ground state is in some doubt; see the notes after the results.", "values": {"r²SCAN_gap_without_the_coupling_eV": 1.8, "r²SCAN_gap_with_the_coupling_eV": 1.8, "valence_top_at": "zone-boundary point k = (0.5, 0, 0)", "conduction_bottom_at": "zone-boundary point k = (0.5, 0, 0.5)", "valence_spin_splitting_meV": 0, "valence_spin_splitting_coefficient_α_eV_Å": 0, "conduction_spin_splitting_meV": 0, "conduction_spin_splitting_coefficient_α_eV_Å": 0}, "structure": {"cell": {"a": 6.608, "b": 8.267, "c": 8.414, "alpha": 86.25, "beta": 70.73, "gamma": 67.4}, "sites": [["C", "2i", 0.0372, 0.4145, 0.4604], ["C", "2i", 0.224, 0.6025, 0.0116], ["C", "2i", 0.2664, 0.1498, 0.3425], ["H", "2i", 0.0166, 0.8972, 0.6818], ["H", "2i", 0.4124, 0.3399, 0.562], ["H", "2i", 0.3939, 0.001, 0.7086], ["H", "2i", 0.4468, 0.9038, 0.2275], ["H", "2i", 0.4831, 0.6205, 0.6382], ["O", "2i", 0.0901, 0.0702, 0.7008], ["O", "2i", 0.2272, 0.3269, 0.0239], ["O", "2i", 0.4474, 0.3923, 0.795], ["N", "2i", 0.0481, 0.1879, 0.3492], ["N", "2i", 0.0497, 0.8201, 0.1752], ["N", "2i", 0.0601, 0.6591, 0.1625], ["N", "2i", 0.0969, 0.6484, 0.576], ["N", "2i", 0.202, 0.8602, 0.041], ["N", "2i", 0.264, 0.2943, 0.4122], ["N", "2i", 0.3026, 0.43, 0.9393], ["N", "2i", 0.3114, 0.719, 0.9366], ["N", "2i", 0.4522, 0.006, 0.283], ["N", "2i", 0.4594, 0.2957, 0.44]], "relaxed_in": "r²SCAN+rVV10", "starting_structure": "a measured one from the Crystallography Open Database"}, "ground_state": {"method": "r²SCAN+rVV10", "program": "dft", "energy_above_hull_meV_per_atom": 489, "magnetic_order": "none"}, "notes_on_the_results": {"notes": ["Without the coupling, neither edge is a threefold level that lies clear of the other bands, so no split-off energy is given.", "The remaining notes are on the crystal's structure and ground state.", "In our tests on crystals of molecules, so narrow a gap in r²SCAN+rVV10 was typically 25 to 40% narrower than HSE06's, which may itself be too narrow."]}, "run_times": {"this_property": ["r²SCAN single point, 2 runs (42 atoms): 7 s (36 k-points) and 36 s (120 k-points) on 16 vCPUs.", "r²SCAN single point with band energies, 2 runs (42 atoms, 36 k-points): 7 s (bands at 14 k-points) and 12 s (bands at 78 k-points) on 16 vCPUs (AMD EPYC).", "r²SCAN+SOC single point with band energies (42 atoms, 36 k-points, with a search for the band edges over many further k-points): 42 s on 16 vCPUs (AMD EPYC).", "Together these used 28 vCPU-minutes."]}}